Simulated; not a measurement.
{"formula": "SrPt2SnBi", "space_group": "P2_1/m", "property": "Mössbauer parameters", "of": {"nucleus": "119Sn"}, "method": {"name": "r²SCAN+rVV10", "program": "dft", "known_error": "In our tests its isomer shifts missed 27 measured ones by 0.12 mm/s on average, and its splittings were typically a quarter off, and too large for tin(II)."}, "notes": ["The parameters are for atoms at rest. Velocities are for the γ ray of 23.87 keV. The splitting has the sign of eQVzz, for the excited level's tabulated quadrupole moment Q of −132 mb (Stone, IAEA, INDC(NDS)-0833, 2021).", "The isomer shift is against CaSnO₃ or SnO₂, from the density at the nucleus by a straight line that is fitted to the measured shifts of 27 sites. How well it ranks similar crystals hasn't been tested.", "Spin–orbit coupling is left out, which can move the gradients at and beside Pt, Sn and Bi. In our tests it moved some heavy elements' by next to nothing, and Bi's in Bi₂Se₃ by over half."], "structure": {"cell": {"a": 4.945, "b": 4.697, "c": 10.383, "beta": 93.79}, "sites": [["Sr", "2e", 0.238, 0.25, 0.2412], ["Pt", "2e", 0.2735, 0.25, 0.6434], ["Pt", "2e", 0.8259, 0.25, 0.0008], ["Sn", "2e", 0.3115, 0.25, 0.8957], ["Bi", "2e", 0.7541, 0.25, 0.5044]], "relaxed_in": "r²SCAN+rVV10", "starting_structure": "a calculated one from the Open Quantum Materials Database"}, "values": {"sites": {"Sn": {"isomer_shift_mm_per_s": 1.63, "quadrupole_splitting_mm_per_s": 0.58, "Vzz_1e21_V_per_m2": -6.81, "asymmetry": 0.44, "Vzz_axis": "at 25° to its shortest bond (to Pt)"}}}, "ground_state": {"method": "r²SCAN+rVV10", "program": "dft", "energy_above_hull_meV_per_atom": 18, "magnetic_order": "none"}, "notes_on_the_results": {"notes": ["By Löwdin's projections, Sn's valence shell holds 1.37 s and 2.76 p electrons, of which the p orbital along the axis of Vzz holds 0.97 electrons, and the two across it 0.89 each on average. These counts move charge from anions to cations, so they compare only between sites with like neighbours, and to about 0.03 electron. In our tests an imbalance of under 0.2 electron followed the gradient poorly. In a few test crystals an s electron was worth about +3.6 mm/s of shift, and a p electron −0.4."]}, "run_times": {"this_property": ["r²SCAN+rVV10 single point with electric field gradients, 2 runs (10 atoms): 24 s (756 k-points) and 47 s (1,680 k-points) on 16 vCPUs (AMD EPYC).", "r²SCAN+rVV10 single point (10 atoms, 384 k-points): 24 s on 16 vCPUs (AMD EPYC).", "Together these used 25 vCPU-minutes."]}}